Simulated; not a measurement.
{"material": "amorphous MgO on InSb", "family": "amorphous insulators on silicon, germanium and other cubic channels", "design": {"channel": "InSb", "host": "Mg", "guest": null, "share": 0.1, "nitrogen": 0}, "what": "one periodic stack of amorphous MgO and InSb(001), with two interfaces", "formula": "In48Mg115O127Sb40", "method": "A stack is periodic, with two abrupt interfaces on InSb(001), and has no native oxide, interlayer, hydrogen or fixed charge. Both of the channel's faces end in In. The insulator has just enough extra anions to take the electrons of the faces' cut bonds. The insulator was melted and quenched between the faces by the learned potential PET-MAD, with every mass set to 25 u, under restraints that keep the channel whole, its back bonds free of anions, the anions apart and the film unpolarised. Then r²SCAN relaxed it for up to about eight steps at one k-point, with the channel's inner planes held, and lined up the two sides by the potentials at their atoms. The insulator's edges are medians over 6 cells of the glass alone, which PET-MAD quenched and r²SCAN relaxed. They are from PBE0 with 1/ε∞ of exact exchange, in one snapshot of PET-MAD's zero-point and 300 K vibrations. The channel's edges are HSE06's at r²SCAN's lattice, with the valence edge raised as spin–orbit coupling raises r²SCAN's. The code is our DFT code, but for the channel's lattice and spin–orbit shift and the glass's ε∞, which are VASP's.", "check_against_measurements": {"summary": "This method failed its check, against internal photoemission from one group on 12 channels and photoemission from seven groups on silicon. Between channels, a change in the insulator's conduction edge over the channel's valence edge was 0.68 eV off (root mean square), where 0.5 was allowed and predicting no change gives 0.70. A change of insulator was 0.69 eV off for electrons, against 0.64, and 0.87 for holes, against 0.92. Without silica, both were about twice as far off as predicting no change. Against internal photoemission, the conduction edges of insulators other than silica lay 0.5 eV too low on silicon, on average, and 0.5 eV too high on germanium. Barriers for holes were 0.7 eV too high on average, and Al₂O₃'s and HfO₂'s on silicon 0.9 to 2.3 eV too high. Nine of the alloy channels weren't compared, SiGe among them. The channel's gap, which the barrier for electrons subtracts, is unchecked, as are the density, the permittivity and the bonds.", "properties": {}}, "caveats": ["The potential feels no long-range field, and it sets where the ions near the interface end up, and so the interface's dipole. Melting eight pairs again in r²SCAN moved their mean barriers by up to 0.7 eV, and the standard errors leave that out.", "A stack has a gap if r²SCAN gives it over 0.3 eV at its one k-point. The others are averaged in, and the mean is unsound if they are the majority.", "By our own rule, a cell is partly crystallised if its cations' strongest Bragg peak is over half a perfect crystal's. Glassy ones have 0.15 to 0.4 of it, and some lie between.", "The hybrid's gaps of these glasses can miss those of real films by about 2 eV either way. Silica's is 9.9 eV against a measured 8.9 (Afanas'ev and Stesmans, 2000)."], "caution": "Some of these results are doubtful; see the notes after them.", "this_stack": {"electron_barrier_ev": 3.085, "hole_barrier_ev": 2.559, "r2scan_gap_at_one_k_point_ev": 0.86}, "mean_of_all_stacks": {"electron_barrier_ev": 2.729, "hole_barrier_ev": 2.915, "percent_with_a_gap": 90.0}, "partly_crystallised": false, "strongest_bragg_peak_of_the_cations": 0.126, "mean_atom_of_the_channel_faces": {"bonds_to_insulator_anions": 2.062, "bonds_to_insulator_cations": 0.562, "bonds_along_the_face": 0.0, "share_with_under_four_bonds": 0.0}, "largest_force_left_ev_angstrom": 0.135, "quench_ps": 14.4, "structure_from_learned_potential": {"lattice_angstrom": [[13.113, 0.0, 0.0], [0.0, 13.113, 0.0], [0.0, 0.0, 35.502]], "sites_fractional": [["In", 0.0189, 0.074, 0.4615], ["In", 0.249, 0.2295, 0.4583], ["In", 0.9706, 0.4849, 0.4517], ["In", 0.2747, 0.7772, 0.4636], ["In", 0.4872, 0.9701, 0.4689], ["In", 0.7646, 0.2632, 0.4561], ["In", 0.4893, 0.5081, 0.4777], ["In", 0.8103, 0.7596, 0.463], ["Sb", 0.1333, 0.377, 0.4174], ["Sb", 0.3829, 0.1084, 0.4159], ["Sb", 0.122, 0.8939, 0.4233], ["Sb", 0.3865, 0.6314, 0.4198], ["Sb", 0.6096, 0.3823, 0.4218], ["Sb", 0.8786, 0.139, 0.4085], ["Sb", 0.6439, 0.8735, 0.4247], ["Sb", 0.8777, 0.6283, 0.4053], ["In", 0.0124, 0.2619, 0.3671], ["In", 0.247, 0.9973, 0.3698], ["In", 0.0139, 0.7634, 0.3693], ["In", 0.2579, 0.5074, 0.3712], ["In", 0.4986, 0.2493, 0.3709], ["In", 0.7469, 0.9961, 0.3702], ["In", 0.5112, 0.7559, 0.3724], ["In", 0.7388, 0.4941, 0.3692], ["Sb", 0.125, 0.125, 0.3232], ["Sb", 0.375, 0.375, 0.3232], ["Sb", 0.125, 0.625, 0.3232], ["Sb", 0.375, 0.875, 0.3232], ["Sb", 0.625, 0.125, 0.3232], ["Sb", 0.875, 0.375, 0.3232], ["Sb", 0.625, 0.625, 0.3232], ["Sb", 0.875, 0.875, 0.3232], ["In", 0.0, 0.0, 0.277], ["In", 0.25, 0.25, 0.277], ["In", 0.0, 0.5, 0.277], ["In", 0.25, 0.75, 0.277], ["In", 0.5, 0.0, 0.277], ["In", 0.75, 0.25, 0.277], ["In", 0.5, 0.5, 0.277], ["In", 0.75, 0.75, 0.277], ["Sb", 0.125, 0.375, 0.2308], ["Sb", 0.375, 0.125, 0.2308], ["Sb", 0.125, 0.875, 0.2308], ["Sb", 0.375, 0.625, 0.2308], ["Sb", 0.625, 0.375, 0.2308], ["Sb", 0.875, 0.125, 0.2308], ["Sb", 0.625, 0.875, 0.2308], ["Sb", 0.875, 0.625, 0.2308], ["In", 0.0, 0.25, 0.1847], ["In", 0.25, 0.0, 0.1847], ["In", 0.0, 0.75, 0.1847], ["In", 0.25, 0.5, 0.1847], ["In", 0.5, 0.25, 0.1847], ["In", 0.75, 0.0, 0.1847], ["In", 0.5, 0.75, 0.1847], ["In", 0.75, 0.5, 0.1847], ["Sb", 0.125, 0.125, 0.1385], ["Sb", 0.375, 0.375, 0.1385], ["Sb", 0.125, 0.625, 0.1385], ["Sb", 0.375, 0.875, 0.1385], ["Sb", 0.625, 0.125, 0.1385], ["Sb", 0.875, 0.375, 0.1385], ["Sb", 0.625, 0.625, 0.1385], ["Sb", 0.875, 0.875, 0.1385], ["In", 0.9987, 0.0007, 0.0977], ["In", 0.2448, 0.2543, 0.0924], ["In", 0.9895, 0.5108, 0.0902], ["In", 0.2606, 0.7391, 0.0922], ["In", 0.5013, 0.9944, 0.0915], ["In", 0.7453, 0.2583, 0.0928], ["In", 0.5008, 0.5048, 0.0917], ["In", 0.7469, 0.7505, 0.0916], ["Sb", 0.1128, 0.3698, 0.044], ["Sb", 0.372, 0.1234, 0.0477], ["Sb", 0.1242, 0.8764, 0.0554], ["Sb", 0.3872, 0.6222, 0.0387], ["Sb", 0.6354, 0.3946, 0.0431], ["Sb", 0.858, 0.1075, 0.0549], ["Sb", 0.6135, 0.8626, 0.0407], ["Sb", 0.8531, 0.6235, 0.0422], ["In", 0.9999, 0.2009, 0.0101], ["In", 0.211, 0.0236, 0.0097], ["In", 0.9614, 0.7952, 0.0153], ["In", 0.2871, 0.4492, 0.0063], ["In", 0.5013, 0.2571, 0.0089], ["In", 0.7558, 0.9835, 0.0017], ["In", 0.528, 0.7266, 0.9834], ["In", 0.7188, 0.5049, 0.9775], ["Mg", 0.0723, 0.7531, 0.7571], ["O", 0.614, 0.6414, 0.8695], ["O", 0.5928, 0.7544, 0.7809], ["Mg", 0.0216, 0.1631, 0.8195], ["Mg", 0.5154, 0.9166, 0.606], ["O", 0.2631, 0.3755, 0.8947], ["O", 0.8408, 0.9044, 0.7007], ["Mg", 0.1755, 0.4317, 0.6021], ["O", 0.6714, 0.4404, 0.6843], ["O", 0.6207, 0.9394, 0.7101], ["O", 0.6295, 0.6288, 0.9536], ["O", 0.469, 0.0001, 0.9246], ["O", 0.4468, 0.2374, 0.9061], ["Mg", 0.0564, 0.7132, 0.5107], ["Mg", 0.7553, 0.2117, 0.9517], ["O", 0.8946, 0.2639, 0.9716], ["Mg", 0.7487, 0.496, 0.5002], ["O", 0.246, 0.1593, 0.917], ["Mg", 0.0337, 0.154, 0.7321], ["O", 0.2408, 0.947, 0.9595], ["Mg", 0.6954, 0.8239, 0.8118], ["Mg", 0.3842, 0.3225, 0.7839], ["O", 0.3985, 0.8497, 0.4886], ["O", 0.9447, 0.5048, 0.7855], ["O", 0.6886, 0.1314, 0.581], ["O", 0.1085, 0.0299, 0.7353], ["O", 0.4024, 0.0828, 0.8489], ["O", 0.0892, 0.4871, 0.8589], ["Mg", 0.7501, 0.5062, 0.5919], ["Mg", 0.3548, 0.3738, 0.6269], ["O", 0.8788, 0.2455, 0.5652], ["O", 0.0587, 0.896, 0.6729], ["Mg", 0.3325, 0.5112, 0.9167], ["O", 0.0937, 0.9453, 0.5652], ["O", 0.8264, 0.5041, 0.86], ["O", 0.0516, 0.3695, 0.5459], ["O", 0.6139, 0.1613, 0.8025], ["Mg", 0.1457, 0.2445, 0.8866], ["Mg", 0.3587, 0.9893, 0.6512], ["O", 0.0356, 0.6317, 0.6396], ["O", 0.485, 0.1414, 0.714], ["O", 0.4287, 0.7826, 0.7235], ["O", 0.4419, 0.6363, 0.6499], ["Mg", 0.5715, 0.3868, 0.56], ["Mg", 0.8737, 0.6461, 0.5326], ["Mg", 0.6145, 0.1517, 0.5303], ["Mg", 0.4166, 0.64, 0.7362], ["Mg", 0.6581, 0.6517, 0.7465], ["Mg", 0.2512, 0.7226, 0.7978], ["Mg", 0.8985, 0.9968, 0.7927], ["O", 0.3782, 0.8906, 0.5763], ["Mg", 0.8505, 0.6178, 0.7788], ["O", 0.9243, 0.7925, 0.505], ["Mg", 0.5349, 0.866, 0.7463], ["Mg", 0.2383, 0.1735, 0.6065], ["O", 0.8352, 0.4946, 0.5459], ["O", 0.6641, 0.4272, 0.9275], ["O", 0.0368, 0.0017, 0.8223], ["Mg", 0.9323, 0.6485, 0.9474], ["O", 0.2294, 0.5132, 0.9565], ["O", 0.3778, 0.4235, 0.7446], ["Mg", 0.352, 0.7706, 0.6106], ["O", 0.865, 0.8818, 0.9814], ["Mg", 0.4934, 0.7616, 0.6748], ["Mg", 0.322, 0.7374, 0.8818], ["O", 0.3773, 0.6418, 0.7907], ["O", 0.6729, 0.8601, 0.9153], ["O", 0.8257, 0.3443, 0.7599], ["O", 0.5028, 0.0673, 0.513], ["Mg", 0.9578, 0.5498, 0.8776], ["O", 0.2825, 0.5887, 0.8748], ["O", 0.2563, 0.4719, 0.6463], ["O", 0.6469, 0.114, 0.8801], ["O", 0.205, 0.7081, 0.509], ["O", 0.8104, 0.2553, 0.9022], ["Mg", 0.1356, 0.846, 0.9402], ["O", 0.6778, 0.3752, 0.5972], ["Mg", 0.1658, 0.0233, 0.6844], ["Mg", 0.1776, 0.2892, 0.7842], ["Mg", 0.508, 0.4309, 0.7201], ["O", 0.456, 0.4323, 0.5909], ["Mg", 0.709, 0.4236, 0.741], ["Mg", 0.7092, 0.2114, 0.6776], ["Mg", 0.7074, 0.8606, 0.6751], ["O", 0.7377, 0.1816, 0.5036], ["Mg", 0.3909, 0.1545, 0.5317], ["Mg", 0.9547, 0.3994, 0.9602], ["O", 0.4276, 0.8588, 0.6458], ["Mg", 0.23, 0.4671, 0.8492], ["Mg", 0.5915, 0.5836, 0.6693], ["Mg", 0.9165, 0.885, 0.6529], ["Mg", 0.1072, 0.0779, 0.5383], ["Mg", 0.757, 0.1947, 0.8529], ["Mg", 0.7223, 0.5958, 0.8361], ["O", 0.3112, 0.273, 0.5091], ["O", 0.0947, 0.9377, 0.9008], ["Mg", 0.307, 0.8608, 0.7256], ["O", 0.2639, 0.402, 0.8047], ["Mg", 0.4055, 0.3503, 0.8714], ["O", 0.5466, 0.5753, 0.7234], ["Mg", 0.0063, 0.2824, 0.5906], ["O", 0.3932, 0.6765, 0.5679], ["Mg", 0.4417, 0.8011, 0.539], ["O", 0.4491, 0.3862, 0.6718], ["Mg", 0.9956, 0.4913, 0.6503], ["Mg", 0.5323, 0.871, 0.8911], ["O", 0.9186, 0.0216, 0.6282], ["O", 0.7306, 0.0615, 0.9529], ["O", 0.0539, 0.169, 0.6778], ["O", 0.8506, 0.3915, 0.4785], ["Mg", 0.1277, 0.6614, 0.5975], ["O", 0.4507, 0.7809, 0.9367], ["O", 0.8661, 0.1381, 0.8186], ["O", 0.6726, 0.8815, 0.6177], ["Mg", 0.1349, 0.0646, 0.9288], ["Mg", 0.0536, 0.5193, 0.5428], ["O", 0.2893, 0.2481, 0.6557], ["Mg", 0.8924, 0.7675, 0.8597], ["O", 0.041, 0.679, 0.7128], ["O", 0.7237, 0.3365, 0.8378], ["Mg", 0.7619, 0.0169, 0.6105], ["Mg", 0.2932, 0.4308, 0.6993], ["O", 0.1824, 0.5477, 0.5686], ["Mg", 0.9008, 0.3623, 0.5316], ["O", 0.9723, 0.8637, 0.7657], ["Mg", 0.1382, 0.6684, 0.8765], ["O", 0.2503, 0.9786, 0.8155], ["Mg", 0.8346, 0.1116, 0.539], ["Mg", 0.3778, 0.1013, 0.9011], ["Mg", 0.128, 0.5598, 0.7244], ["Mg", 0.7631, 0.3905, 0.887], ["O", 0.097, 0.1041, 0.9819], ["O", 0.856, 0.5231, 0.6291], ["O", 0.2191, 0.0264, 0.6298], ["Mg", 0.7648, 0.2566, 0.599], ["O", 0.8659, 0.5135, 0.9583], ["Mg", 0.8329, 0.8288, 0.7481], ["Mg", 0.4351, 0.234, 0.676], ["O", 0.7287, 0.0681, 0.6629], ["Mg", 0.72, 0.8477, 0.5641], ["O", 0.8585, 0.9202, 0.8777], ["O", 0.2675, 0.1012, 0.5553], ["Mg", 0.5731, 0.0545, 0.6776], ["O", 0.0047, 0.665, 0.5634], ["O", 0.9992, 0.5775, 0.4969], ["O", 0.5786, 0.2334, 0.6514], ["Mg", 0.5902, 0.0929, 0.9313], ["O", 0.6171, 0.9199, 0.8426], ["O", 0.7781, 0.7007, 0.5738], ["O", 0.75, 0.6461, 0.4974], ["O", 0.8058, 0.6883, 0.7346], ["Mg", 0.5421, 0.3353, 0.9306], ["Mg", 0.2767, 0.1241, 0.8211], ["Mg", 0.3665, 0.3731, 0.5464], ["Mg", 0.5549, 0.1649, 0.6038], ["O", 0.2162, 0.7352, 0.9225], ["Mg", 0.0992, 0.7483, 0.6677], ["O", 0.0448, 0.5753, 0.9236], ["Mg", 0.5772, 0.5422, 0.9078], ["O", 0.5066, 0.2444, 0.5556], ["Mg", 0.49, 0.7099, 0.8189], ["O", 0.4857, 0.0534, 0.6303], ["O", 0.9231, 0.4815, 0.6993], ["O", 0.5999, 0.2252, 0.9629], ["Mg", 0.6508, 0.6584, 0.5405], ["Mg", 0.7591, 0.0238, 0.7189], ["O", 0.3846, 0.3415, 0.9791], ["Mg", 0.377, 0.9043, 0.9477], ["Mg", 0.9801, 0.0061, 0.8743], ["Mg", 0.3788, 0.0783, 0.7442], ["O", 0.2068, 0.7747, 0.8462], ["O", 0.7558, 0.9357, 0.7799], ["Mg", 0.5819, 0.3801, 0.6413], ["Mg", 0.1356, 0.2993, 0.6715], ["Mg", 0.5851, 0.196, 0.7487], ["Mg", 0.1371, 0.955, 0.7793], ["Mg", 0.9483, 0.9173, 0.539], ["Mg", 0.9843, 0.9517, 0.7197], ["O", 0.0447, 0.7434, 0.9688], ["O", 0.0501, 0.3378, 0.9244], ["Mg", 0.6931, 0.7141, 0.9099], ["Mg", 0.8994, 0.6456, 0.6915], ["O", 0.8511, 0.7491, 0.648], ["O", 0.7217, 0.5341, 0.7837], ["Mg", 0.0532, 0.562, 0.8132], ["O", 0.0614, 0.3713, 0.6303], ["O", 0.3087, 0.1939, 0.7734], ["Mg", 0.2503, 0.9638, 0.5758], ["O", 0.2628, 0.3217, 0.5824], ["O", 0.0332, 0.2575, 0.7708], ["O", 0.7156, 0.1656, 0.7297], ["Mg", 0.1586, 0.9132, 0.8514], ["O", 0.3717, 0.4935, 0.5141], ["O", 0.143, 0.4038, 0.7171], ["Mg", 0.965, 0.3959, 0.745], ["Mg", 0.3988, 0.9465, 0.824], ["O", 0.3086, 0.9946, 0.7041], ["Mg", 0.7135, 0.9751, 0.8788], ["Mg", 0.6079, 0.3201, 0.807], ["O", 0.1297, 0.1638, 0.491], ["Mg", 0.9094, 0.6583, 0.6089], ["O", 0.8442, 0.7205, 0.9121], ["O", 0.6265, 0.5875, 0.6111], ["Mg", 0.6177, 0.0126, 0.798], ["O", 0.1551, 0.6115, 0.7792], ["Mg", 0.2906, 0.5212, 0.7722], ["O", 0.4285, 0.8142, 0.8539], ["O", 0.4741, 0.3061, 0.8283], ["Mg", 0.476, 0.5818, 0.5988], ["O", 0.2799, 0.5858, 0.7149], ["Mg", 0.1303, 0.4546, 0.9133], ["Mg", 0.1503, 0.6403, 0.9556], ["O", 0.4633, 0.4528, 0.907], ["O", 0.9643, 0.0519, 0.515], ["O", 0.5889, 0.7928, 0.5469], ["O", 0.6059, 0.5021, 0.522], ["O", 0.1594, 0.2132, 0.8335], ["O", 0.2013, 0.8236, 0.7605], ["O", 0.0041, 0.6728, 0.8493], ["Mg", 0.0646, 0.028, 0.6117], ["Mg", 0.9106, 0.1438, 0.6598], ["O", 0.0938, 0.166, 0.5844], ["Mg", 0.3192, 0.278, 0.9349], ["O", 0.8269, 0.2694, 0.6517], ["Mg", 0.8266, 0.1966, 0.7659], ["Mg", 0.8137, 0.4193, 0.6661], ["Mg", 0.2977, 0.609, 0.6597], ["O", 0.6389, 0.726, 0.6758], ["O", 0.4736, 0.9764, 0.7766], ["O", 0.0311, 0.1369, 0.8936], ["Mg", 0.7074, 0.7171, 0.6242], ["O", 0.9033, 0.0782, 0.7403], ["O", 0.2238, 0.7245, 0.6349], ["O", 0.8138, 0.9616, 0.5591], ["Mg", 0.9468, 0.2316, 0.9183], ["O", 0.7993, 0.7194, 0.8199], ["Mg", 0.525, 0.1661, 0.8485], ["Mg", 0.8231, 0.8654, 0.9287], ["Mg", 0.8241, 0.4234, 0.8083], ["Mg", 0.2909, 0.605, 0.5366], ["O", 0.5853, 0.345, 0.7546], ["Mg", 0.1753, 0.2692, 0.5389]]}, "structure_after_r2scan": {"lattice_angstrom": [[13.113, 0.0, 0.0], [0.0, 13.113, 0.0], [0.0, 0.0, 35.502]], "sites_fractional": [["In", 0.021, 0.067, 0.4591], ["In", 0.2497, 0.2301, 0.4583], ["In", 0.9681, 0.4797, 0.4508], ["In", 0.2769, 0.7748, 0.4615], ["In", 0.4857, 0.9718, 0.4661], ["In", 0.7612, 0.2604, 0.4559], ["In", 0.4893, 0.4934, 0.4744], ["In", 0.8033, 0.7546, 0.4645], ["Sb", 0.1343, 0.3771, 0.4168], ["Sb", 0.3797, 0.1084, 0.4145], ["Sb", 0.123, 0.8895, 0.4216], ["Sb", 0.3895, 0.629, 0.4188], ["Sb", 0.6086, 0.3744, 0.4182], ["Sb", 0.8797, 0.1398, 0.4079], ["Sb", 0.6452, 0.8744, 0.424], ["Sb", 0.8731, 0.6261, 0.4059], ["In", 0.0132, 0.2626, 0.3668], ["In", 0.2458, 0.9962, 0.369], ["In", 0.0104, 0.7596, 0.3697], ["In", 0.2588, 0.5089, 0.3713], ["In", 0.4959, 0.2452, 0.3695], ["In", 0.7491, 0.9979, 0.3704], ["In", 0.5119, 0.7562, 0.3727], ["In", 0.7374, 0.4918, 0.369], ["Sb", 0.125, 0.125, 0.3232], ["Sb", 0.375, 0.375, 0.3232], ["Sb", 0.125, 0.625, 0.3232], ["Sb", 0.375, 0.875, 0.3232], ["Sb", 0.625, 0.125, 0.3232], ["Sb", 0.875, 0.375, 0.3232], ["Sb", 0.625, 0.625, 0.3232], ["Sb", 0.875, 0.875, 0.3232], ["In", 0.0, 0.0, 0.277], ["In", 0.25, 0.25, 0.277], ["In", 0.0, 0.5, 0.277], ["In", 0.25, 0.75, 0.277], ["In", 0.5, 0.0, 0.277], ["In", 0.75, 0.25, 0.277], ["In", 0.5, 0.5, 0.277], ["In", 0.75, 0.75, 0.277], ["Sb", 0.125, 0.375, 0.2308], ["Sb", 0.375, 0.125, 0.2308], ["Sb", 0.125, 0.875, 0.2308], ["Sb", 0.375, 0.625, 0.2308], ["Sb", 0.625, 0.375, 0.2308], ["Sb", 0.875, 0.125, 0.2308], ["Sb", 0.625, 0.875, 0.2308], ["Sb", 0.875, 0.625, 0.2308], ["In", 0.0, 0.25, 0.1847], ["In", 0.25, 0.0, 0.1847], ["In", 0.0, 0.75, 0.1847], ["In", 0.25, 0.5, 0.1847], ["In", 0.5, 0.25, 0.1847], ["In", 0.75, 0.0, 0.1847], ["In", 0.5, 0.75, 0.1847], ["In", 0.75, 0.5, 0.1847], ["Sb", 0.125, 0.125, 0.1385], ["Sb", 0.375, 0.375, 0.1385], ["Sb", 0.125, 0.625, 0.1385], ["Sb", 0.375, 0.875, 0.1385], ["Sb", 0.625, 0.125, 0.1385], ["Sb", 0.875, 0.375, 0.1385], ["Sb", 0.625, 0.625, 0.1385], ["Sb", 0.875, 0.875, 0.1385], ["In", 0.9995, 0.9995, 0.0975], ["In", 0.2474, 0.2514, 0.0924], ["In", 0.9915, 0.5084, 0.0898], ["In", 0.2594, 0.7396, 0.0914], ["In", 0.5014, 0.9936, 0.0908], ["In", 0.7456, 0.2575, 0.0922], ["In", 0.5014, 0.504, 0.0908], ["In", 0.7468, 0.7496, 0.0911], ["Sb", 0.1125, 0.3643, 0.0438], ["Sb", 0.3717, 0.1211, 0.0461], ["Sb", 0.1218, 0.8742, 0.0537], ["Sb", 0.3843, 0.6197, 0.0379], ["Sb", 0.6355, 0.3926, 0.0417], ["Sb", 0.8575, 0.1055, 0.0544], ["Sb", 0.6125, 0.8602, 0.0399], ["Sb", 0.8522, 0.6191, 0.0421], ["In", 0.9982, 0.1987, 0.0087], ["In", 0.2096, 0.0223, 0.008], ["In", 0.9589, 0.7905, 0.0135], ["In", 0.2834, 0.4472, 0.0049], ["In", 0.4992, 0.257, 0.0071], ["In", 0.7556, 0.9807, 0.0011], ["In", 0.5246, 0.7236, 0.982], ["In", 0.7147, 0.5013, 0.9746], ["Mg", 0.0758, 0.7429, 0.7558], ["O", 0.6074, 0.6371, 0.8671], ["O", 0.5918, 0.746, 0.7806], ["Mg", 0.0222, 0.1553, 0.8186], ["Mg", 0.5325, 0.9013, 0.6027], ["O", 0.2576, 0.3684, 0.8938], ["O", 0.8456, 0.894, 0.7001], ["Mg", 0.1789, 0.4281, 0.6027], ["O", 0.6752, 0.4375, 0.6825], ["O", 0.6246, 0.9294, 0.7085], ["O", 0.6237, 0.6246, 0.9514], ["O", 0.465, 0.995, 0.9242], ["O", 0.4418, 0.2327, 0.9044], ["Mg", 0.0569, 0.7088, 0.5094], ["Mg", 0.7514, 0.2071, 0.9507], ["O", 0.8899, 0.2577, 0.9708], ["Mg", 0.7424, 0.4918, 0.4998], ["O", 0.2431, 0.1535, 0.9166], ["Mg", 0.0378, 0.1434, 0.7309], ["O", 0.2363, 0.9435, 0.9584], ["Mg", 0.6945, 0.8175, 0.8109], ["Mg", 0.3843, 0.3093, 0.7826], ["O", 0.4035, 0.8462, 0.485], ["O", 0.9442, 0.4976, 0.7839], ["O", 0.6959, 0.124, 0.5805], ["O", 0.1139, 0.0189, 0.733], ["O", 0.4008, 0.0735, 0.848], ["O", 0.0814, 0.4699, 0.8565], ["Mg", 0.7496, 0.495, 0.5894], ["Mg", 0.3609, 0.3693, 0.6249], ["O", 0.8778, 0.245, 0.5634], ["O", 0.064, 0.884, 0.6717], ["Mg", 0.3268, 0.5039, 0.915], ["O", 0.0947, 0.9425, 0.5624], ["O", 0.8229, 0.4969, 0.8588], ["O", 0.0523, 0.364, 0.5431], ["O", 0.6094, 0.1519, 0.8013], ["Mg", 0.1442, 0.2388, 0.8857], ["Mg", 0.3676, 0.9738, 0.6475], ["O", 0.0462, 0.6185, 0.6367], ["O", 0.4859, 0.131, 0.7132], ["O", 0.4338, 0.7726, 0.7198], ["O", 0.456, 0.6173, 0.6483], ["Mg", 0.5652, 0.3716, 0.5592], ["Mg", 0.8753, 0.641, 0.5322], ["Mg", 0.6165, 0.1421, 0.5306], ["Mg", 0.4213, 0.6347, 0.737], ["Mg", 0.6597, 0.6401, 0.7495], ["Mg", 0.2526, 0.7128, 0.7978], ["Mg", 0.8992, 0.9899, 0.7921], ["O", 0.3726, 0.8888, 0.5728], ["Mg", 0.8515, 0.6119, 0.7801], ["O", 0.9244, 0.7875, 0.503], ["Mg", 0.537, 0.856, 0.7446], ["Mg", 0.2384, 0.1704, 0.6069], ["O", 0.8323, 0.4917, 0.5436], ["O", 0.6595, 0.4243, 0.925], ["O", 0.0359, 0.9939, 0.8214], ["Mg", 0.9298, 0.643, 0.9449], ["O", 0.2247, 0.508, 0.9552], ["O", 0.3749, 0.4077, 0.7427], ["Mg", 0.352, 0.7681, 0.6054], ["O", 0.8626, 0.8782, 0.98], ["Mg", 0.4994, 0.7491, 0.6714], ["Mg", 0.3166, 0.7304, 0.8805], ["O", 0.3807, 0.6335, 0.791], ["O", 0.6688, 0.8555, 0.9146], ["O", 0.8276, 0.3367, 0.7578], ["O", 0.5004, 0.0697, 0.5091], ["Mg", 0.9555, 0.54, 0.875], ["O", 0.2713, 0.5811, 0.8739], ["O", 0.2636, 0.4678, 0.6448], ["O", 0.6449, 0.1074, 0.8795], ["O", 0.2051, 0.7081, 0.5065], ["O", 0.8072, 0.2504, 0.9013], ["Mg", 0.132, 0.842, 0.9399], ["O", 0.6731, 0.368, 0.5972], ["Mg", 0.1722, 0.0052, 0.6825], ["Mg", 0.1788, 0.2792, 0.7843], ["Mg", 0.5055, 0.4218, 0.7201], ["O", 0.448, 0.4329, 0.5845], ["Mg", 0.7107, 0.4166, 0.7399], ["Mg", 0.7162, 0.2031, 0.6787], ["Mg", 0.7126, 0.8481, 0.6754], ["O", 0.7367, 0.1737, 0.5018], ["Mg", 0.393, 0.1573, 0.5325], ["Mg", 0.9487, 0.3928, 0.9602], ["O", 0.438, 0.8428, 0.64], ["Mg", 0.2232, 0.4579, 0.848], ["Mg", 0.5935, 0.5722, 0.6717], ["Mg", 0.921, 0.8746, 0.6522], ["Mg", 0.1055, 0.075, 0.5361], ["Mg", 0.757, 0.1866, 0.8521], ["Mg", 0.7191, 0.5877, 0.8356], ["O", 0.312, 0.2756, 0.5084], ["O", 0.0906, 0.9315, 0.8998], ["Mg", 0.3121, 0.8498, 0.7253], ["O", 0.2684, 0.391, 0.8051], ["Mg", 0.3991, 0.3433, 0.8686], ["O", 0.5493, 0.5649, 0.7249], ["Mg", 0.0059, 0.2788, 0.5893], ["O", 0.4012, 0.6756, 0.5636], ["Mg", 0.4453, 0.8058, 0.5366], ["O", 0.4568, 0.3767, 0.6696], ["Mg", 0.998, 0.4841, 0.6498], ["Mg", 0.528, 0.8667, 0.8906], ["O", 0.9249, 0.0117, 0.6273], ["O", 0.7274, 0.0579, 0.9527], ["O", 0.0501, 0.164, 0.6765], ["O", 0.8479, 0.3887, 0.4766], ["Mg", 0.1366, 0.6502, 0.5955], ["O", 0.4483, 0.7765, 0.9355], ["O", 0.8667, 0.131, 0.8179], ["O", 0.6896, 0.8768, 0.6189], ["Mg", 0.1314, 0.0593, 0.9275], ["Mg", 0.063, 0.5127, 0.5399], ["O", 0.2904, 0.2447, 0.6553], ["Mg", 0.8902, 0.7599, 0.8588], ["O", 0.0458, 0.6686, 0.7113], ["O", 0.7241, 0.3273, 0.8356], ["Mg", 0.7719, 0.0124, 0.6111], ["Mg", 0.2913, 0.4215, 0.6975], ["O", 0.1935, 0.5381, 0.5652], ["Mg", 0.9013, 0.3616, 0.5302], ["O", 0.9774, 0.8538, 0.7647], ["Mg", 0.1318, 0.6654, 0.8759], ["O", 0.2487, 0.9689, 0.8141], ["Mg", 0.8363, 0.1094, 0.538], ["Mg", 0.3747, 0.096, 0.9001], ["Mg", 0.1356, 0.553, 0.7235], ["Mg", 0.7584, 0.3835, 0.885], ["O", 0.0935, 0.1003, 0.9807], ["O", 0.8578, 0.5145, 0.6257], ["O", 0.2229, 0.0206, 0.6277], ["Mg", 0.7658, 0.2517, 0.5984], ["O", 0.8638, 0.5096, 0.9576], ["Mg", 0.8368, 0.8208, 0.7481], ["Mg", 0.435, 0.2261, 0.6762], ["O", 0.7442, 0.0644, 0.6632], ["Mg", 0.7319, 0.8517, 0.5654], ["O", 0.8553, 0.914, 0.8764], ["O", 0.2649, 0.1038, 0.553], ["Mg", 0.5791, 0.0471, 0.6769], ["O", 0.0127, 0.6562, 0.5612], ["O", 0.0002, 0.5724, 0.4951], ["O", 0.5846, 0.2182, 0.6528], ["Mg", 0.5872, 0.0865, 0.9309], ["O", 0.6139, 0.9124, 0.8413], ["O", 0.7934, 0.7118, 0.5725], ["O", 0.7399, 0.6439, 0.4996], ["O", 0.8061, 0.6807, 0.7354], ["Mg", 0.5381, 0.3306, 0.9277], ["Mg", 0.2757, 0.1136, 0.8198], ["Mg", 0.3486, 0.3898, 0.544], ["Mg", 0.5621, 0.1523, 0.6044], ["O", 0.2148, 0.7331, 0.922], ["Mg", 0.104, 0.7366, 0.6659], ["O", 0.0439, 0.5744, 0.9199], ["Mg", 0.5703, 0.5384, 0.906], ["O", 0.5119, 0.2279, 0.5584], ["Mg", 0.4933, 0.7013, 0.8208], ["O", 0.4968, 0.0371, 0.6286], ["O", 0.921, 0.4768, 0.6978], ["O", 0.5959, 0.2229, 0.961], ["Mg", 0.6563, 0.6712, 0.5472], ["Mg", 0.7644, 0.0139, 0.7191], ["O", 0.3802, 0.3394, 0.9778], ["Mg", 0.372, 0.8983, 0.9466], ["Mg", 0.9766, 0.0007, 0.8732], ["Mg", 0.3791, 0.0662, 0.7425], ["O", 0.2024, 0.7679, 0.845], ["O", 0.7575, 0.9272, 0.7787], ["Mg", 0.5905, 0.3636, 0.644], ["Mg", 0.1324, 0.2915, 0.6711], ["Mg", 0.5861, 0.1863, 0.7475], ["Mg", 0.1367, 0.9437, 0.7779], ["Mg", 0.9512, 0.9144, 0.5374], ["Mg", 0.9883, 0.9417, 0.7187], ["O", 0.04, 0.7375, 0.9671], ["O", 0.0455, 0.3332, 0.9248], ["Mg", 0.6883, 0.7099, 0.9082], ["Mg", 0.9005, 0.638, 0.6932], ["O", 0.8617, 0.7359, 0.6484], ["O", 0.7227, 0.5255, 0.7834], ["Mg", 0.0536, 0.5524, 0.8115], ["O", 0.0637, 0.3656, 0.6288], ["O", 0.3076, 0.1825, 0.7718], ["Mg", 0.2498, 0.9654, 0.5736], ["O", 0.2625, 0.3175, 0.5819], ["O", 0.0356, 0.2482, 0.7695], ["O", 0.7177, 0.1543, 0.7302], ["Mg", 0.1549, 0.9068, 0.8503], ["O", 0.363, 0.4973, 0.5066], ["O", 0.1401, 0.4, 0.7142], ["Mg", 0.9666, 0.3906, 0.7431], ["Mg", 0.3966, 0.9368, 0.8228], ["O", 0.3153, 0.9792, 0.7006], ["Mg", 0.7098, 0.9682, 0.8773], ["Mg", 0.6076, 0.3103, 0.8054], ["O", 0.1319, 0.1562, 0.4877], ["Mg", 0.9188, 0.6503, 0.6078], ["O", 0.8393, 0.715, 0.9108], ["O", 0.6337, 0.595, 0.5956], ["Mg", 0.6139, 0.0042, 0.7966], ["O", 0.1594, 0.5996, 0.7786], ["Mg", 0.2961, 0.5105, 0.7721], ["O", 0.4252, 0.8066, 0.8536], ["O", 0.4743, 0.2984, 0.827], ["Mg", 0.4815, 0.5774, 0.5951], ["O", 0.2874, 0.5777, 0.7141], ["Mg", 0.1251, 0.449, 0.912], ["Mg", 0.1478, 0.636, 0.9538], ["O", 0.4577, 0.4476, 0.9042], ["O", 0.9654, 0.0486, 0.5121], ["O", 0.5912, 0.81, 0.5515], ["O", 0.6016, 0.462, 0.5147], ["O", 0.1604, 0.2038, 0.833], ["O", 0.2053, 0.8123, 0.7593], ["O", 0.0009, 0.6635, 0.8468], ["Mg", 0.0668, 0.0241, 0.6102], ["Mg", 0.9072, 0.1321, 0.6601], ["O", 0.0932, 0.1625, 0.5826], ["Mg", 0.3158, 0.273, 0.934], ["O", 0.8282, 0.2649, 0.6504], ["Mg", 0.831, 0.1891, 0.765], ["Mg", 0.8163, 0.4144, 0.6644], ["Mg", 0.3091, 0.6022, 0.6588], ["O", 0.6452, 0.7122, 0.6717], ["O", 0.4702, 0.9635, 0.7747], ["O", 0.0282, 0.132, 0.8924], ["Mg", 0.7206, 0.7101, 0.6229], ["O", 0.9075, 0.0684, 0.74], ["O", 0.2319, 0.7151, 0.6326], ["O", 0.8211, 0.9634, 0.5577], ["Mg", 0.9438, 0.2264, 0.9173], ["O", 0.7958, 0.7118, 0.8199], ["Mg", 0.5228, 0.158, 0.8475], ["Mg", 0.8195, 0.8596, 0.9276], ["Mg", 0.8244, 0.4148, 0.8067], ["Mg", 0.2951, 0.6086, 0.533], ["O", 0.5879, 0.3357, 0.7525], ["Mg", 0.1779, 0.2596, 0.5401]]}, "definitions": "The barrier for holes is the channel's valence edge less the insulator's, and that for electrons is the insulator's conduction edge less the channel's. By our own rule, the glass's valence edge passes over one filled level for every 20 anions, which in oxides usually puts it 0.2 to 0.7 eV under the highest, and with nitrogen can put it further. Its conduction edge passes over up to as many empty levels that are spread over fewer than ten atoms.", "notes_on_the_results": {"caveats": ["The channel has next to no gap in this calculation, and any that the real one has would lower the barrier for electrons."]}, "run_times": ["r²SCAN and HSE06 on the channel's crystal in our DFT code (8 atoms): 59 s on 16 vCPUs (AMD EPYC).", "melt, quench and vibrations of the glass with PET-MAD, 6 runs (132 atoms): 2,167 to 2,276 s each on 4 vCPUs (AMD EPYC).", "r²SCAN relaxation of the glass in our DFT code, 6 runs (132 atoms): 111 to 925 s each on 16 vCPUs (AMD EPYC, Intel Xeon).", "levels of the glass in our DFT code, once with HSE06 and twice with dielectric-dependent PBE0, 6 runs (132 atoms): 323 to 548 s each on 16 vCPUs (AMD EPYC).", "melt and quench of the insulator on the channel with PET-MAD, 10 runs (330 atoms): 804 to 3,514 s each on 16 vCPUs (AMD EPYC, Intel Xeon).", "r²SCAN relaxation of the stack in our DFT code, 10 runs (330 atoms): 360 to 1,215 s each on 16 vCPUs (AMD EPYC, Intel Xeon)."]}